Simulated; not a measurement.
{"material": "amorphous Ti₀.₈Nd₀.₂O₁.₉ on GaN", "family": "amorphous insulators on GaN and silicon carbide", "design": {"channel": "GaN", "host": "Ti", "guest": "Nd", "share": 0.2, "nitrogen": 0}, "what": "one cell of amorphous Ti₀.₈Nd₀.₂O₁.₉", "formula": "Nd8Ti32O76", "method": "Quenched from the melt with the learned potential PET-MAD, which also gave the vibrations, and relaxed with its cell in r²SCAN (our DFT code). The gap with vibrations is from one snapshot, so its difference from the gap at rest is noisy. A gap is at Γ. It passes over one filled level for every 20 anions, and up to as many empty ones that are spread over fewer than ten atoms. The number of empty levels that are passed over is 0 in r²SCAN, 0 in HSE06, and in dielectric-dependent PBE0 0 at rest and 4 in the snapshot. So those four gaps may not all end on the same level. With no empty level passed over in each, and the same filled ones, the gaps would be 3.39, 4.57, 5.00 and 4.53 eV. Our DFT code is version 0.2.0, and VASP is version 6.6.1, in our patched build r10. PET-MAD gives forces in two ways, as the gradient of its energy and by a quicker direct prediction, which needn't agree with it. This cell was quenched with the gradient, and the glasses in the method's own check against measurements with the direct forces. The optical permittivity is from r²SCAN in VASP.", "check_against_measurements": {"summary": "Barriers for holes were compared with 18 photoemission values from three groups, mostly of simple oxides on GaN. A change of insulator within one group's values was 0.63 eV off, against 1.03 eV for predicting no change, but among the metal oxides alone it was hardly better than predicting no change. Barriers for electrons failed the same check (1.6 eV off, no better than no change), and oxynitrides, the interface's own dipole and the other properties are unchecked.", "properties": {"barrier for holes": {"bar": "missed, with an error in a change of 0.63 eV, where 0.5 was allowed and predicting no change gives 1.03", "least_change_taken_as_resolved": "0.65 eV"}}, "failed": {"barrier for electrons": "an error in a change of 1.63 eV, against a bar of 0.50 and 1.60 for predicting no change"}}, "known_limit": "Against 12 measured cases on GaN and SiC, ten of this method's conduction edges were within about 0.8 eV, as often high as low. MgO's was about 3 eV too low, and that of an oxide of Al and Ti 1.5 eV too high. So a change in the barrier for electrons between insulators was no better than predicting none. Where our DFT code holds a lanthanide's 4f shell in the core, it uses pslibrary's PAW files with an added f projector. That projector was set by agreement with VASP, so a repeat in VASP isn't wholly independent.", "caveats": ["The learned potential treated Nd as La. DFT has Nd with its 4f shell in the core, so the edges leave out any 4f levels.", "By our own rule, a cell is partly crystallised if its cations' strongest Bragg peak is over half a perfect crystal's. Glassy ones have 0.15 to 0.4 of it, and some lie between.", "The hybrid's gaps of these glasses can miss those of real films by about 2 eV either way. Silica's is 9.9 eV against a measured 8.9 (Afanas'ev and Stesmans, 2000), and MgO's barriers on GaN are 2.3 eV for holes and 0.1 for electrons, against a measured 1.2 and 2.8 (Supardan and colleagues, 2019)."], "quench_ps": 14.7, "partly_crystallised": false, "density_g_cm3": 4.285, "optical_permittivity_zz": 4.656, "gap_ev": {"r2scan": 3.386, "hse06": 4.569, "dielectric_dependent_pbe0": 5.003, "dielectric_dependent_pbe0_with_vibrations": 4.772}, "cations": {"Nd": {"anions_around": 7.5, "median_bond_angstrom": 2.467}, "Ti": {"anions_around": 5.406, "median_bond_angstrom": 1.918}}, "largest_force_left_ev_angstrom": 0.049, "structure_from_learned_potential": {"lattice_angstrom": [[11.554, 0.0, 0.0], [0.0, 11.554, 0.0], [0.0, 0.0, 11.554]], "sites_fractional": [["O", 0.0368, 0.0089, 0.3191], ["O", 0.2118, 0.5432, 0.9873], ["O", 0.8749, 0.4369, 0.4271], ["O", 0.9772, 0.7948, 0.2662], ["Ti", 0.4542, 0.3828, 0.6101], ["O", 0.5414, 0.2409, 0.6872], ["O", 0.1811, 0.7861, 0.6799], ["Ti", 0.0405, 0.2027, 0.0855], ["Ti", 0.088, 0.5184, 0.0715], ["Ti", 0.6884, 0.3104, 0.6892], ["O", 0.8287, 0.5878, 0.2244], ["Nd", 0.064, 0.3328, 0.8189], ["Ti", 0.1386, 0.7454, 0.2359], ["O", 0.2754, 0.3535, 0.8824], ["Ti", 0.4318, 0.9759, 0.2794], ["O", 0.8453, 0.9844, 0.1838], ["Ti", 0.489, 0.7786, 0.4755], ["Ti", 0.5602, 0.6692, 0.959], ["Ti", 0.2789, 0.5209, 0.8362], ["Ti", 0.9614, 0.8629, 0.4197], ["O", 0.4346, 0.67, 0.0527], ["O", 0.0922, 0.2009, 0.6628], ["O", 0.9336, 0.2086, 0.1999], ["O", 0.5583, 0.7107, 0.3564], ["Ti", 0.6867, 0.565, 0.7528], ["Ti", 0.3444, 0.2283, 0.9382], ["O", 0.1957, 0.0401, 0.5479], ["O", 0.3349, 0.3473, 0.2946], ["O", 0.7527, 0.4684, 0.0494], ["O", 0.9037, 0.0777, 0.7226], ["O", 0.2997, 0.7176, 0.2688], ["Nd", 0.7841, 0.3664, 0.2284], ["O", 0.546, 0.2909, 0.4575], ["O", 0.1343, 0.6281, 0.5085], ["O", 0.9616, 0.5851, 0.0144], ["O", 0.5854, 0.0139, 0.7322], ["Ti", 0.0594, 0.0379, 0.6607], ["Ti", 0.9571, 0.8922, 0.1319], ["O", 0.3391, 0.6711, 0.8319], ["O", 0.4222, 0.1294, 0.3502], ["O", 0.2006, 0.1711, 0.3782], ["O", 0.4893, 0.8558, 0.1948], ["O", 0.7882, 0.2614, 0.5872], ["O", 0.8337, 0.9577, 0.4037], ["O", 0.0511, 0.3631, 0.0429], ["Ti", 0.1585, 0.9987, 0.9457], ["O", 0.9597, 0.7702, 0.8048], ["O", 0.7002, 0.2579, 0.0613], ["O", 0.3589, 0.6941, 0.5165], ["O", 0.6496, 0.4719, 0.3443], ["O", 0.7584, 0.6532, 0.8835], ["O", 0.9115, 0.7337, 0.4856], ["Ti", 0.3047, 0.2072, 0.248], ["Ti", 0.2155, 0.754, 0.5306], ["O", 0.1124, 0.3633, 0.4866], ["O", 0.5705, 0.5082, 0.9193], ["Ti", 0.1832, 0.2314, 0.5286], ["O", 0.9495, 0.1975, 0.9334], ["O", 0.8599, 0.7929, 0.0473], ["O", 0.5625, 0.2942, 0.2326], ["O", 0.6027, 0.8193, 0.5719], ["Nd", 0.761, 0.995, 0.5895], ["Ti", 0.5079, 0.4129, 0.3397], ["O", 0.9521, 0.1824, 0.4493], ["Nd", 0.9898, 0.6262, 0.6644], ["O", 0.7488, 0.1824, 0.3322], ["O", 0.196, 0.1512, 0.9479], ["O", 0.4129, 0.8735, 0.707], ["O", 0.328, 0.2606, 0.5791], ["O", 0.117, 0.5843, 0.2203], ["O", 0.2768, 0.9965, 0.2485], ["O", 0.3947, 0.1296, 0.8234], ["O", 0.4151, 0.9144, 0.4286], ["O", 0.7473, 0.4121, 0.813], ["Ti", 0.579, 0.8341, 0.7499], ["Ti", 0.9337, 0.3375, 0.5248], ["Ti", 0.5889, 0.1702, 0.3687], ["Ti", 0.8439, 0.1069, 0.8644], ["O", 0.5712, 0.065, 0.2123], ["O", 0.7132, 0.1961, 0.8224], ["Nd", 0.2493, 0.5104, 0.3803], ["Ti", 0.2961, 0.8124, 0.7927], ["O", 0.169, 0.2128, 0.1673], ["Nd", 0.7529, 0.6212, 0.4224], ["O", 0.1498, 0.8407, 0.4048], ["Ti", 0.8314, 0.8018, 0.8686], ["O", 0.5171, 0.277, 0.945], ["O", 0.3794, 0.4607, 0.7149], ["O", 0.3871, 0.1916, 0.0992], ["Nd", 0.4283, 0.0721, 0.5933], ["Ti", 0.6641, 0.3837, 0.9496], ["O", 0.2766, 0.8987, 0.9259], ["Ti", 0.5594, 0.192, 0.0979], ["O", 0.5754, 0.83, 0.9124], ["O", 0.6098, 0.4481, 0.6455], ["O", 0.9573, 0.4138, 0.6626], ["O", 0.9878, 0.9348, 0.568], ["O", 0.4232, 0.4663, 0.4769], ["O", 0.5668, 0.6727, 0.7624], ["O", 0.1041, 0.9838, 0.7992], ["Ti", 0.1782, 0.0107, 0.3775], ["O", 0.6013, 0.0645, 0.4849], ["O", 0.7815, 0.6043, 0.641], ["O", 0.1216, 0.8146, 0.1058], ["Ti", 0.4437, 0.6882, 0.2092], ["Ti", 0.89, 0.1061, 0.3266], ["Nd", 0.6671, 0.9118, 0.0933], ["O", 0.7416, 0.8495, 0.7408], ["O", 0.4391, 0.5364, 0.256], ["O", 0.0416, 0.0196, 0.0567], ["Ti", 0.8134, 0.6201, 0.0762], ["O", 0.1441, 0.5194, 0.766], ["O", 0.5808, 0.0661, 0.9835], ["O", 0.8126, 0.969, 0.9267], ["O", 0.6544, 0.6911, 0.0862], ["Ti", 0.5572, 0.1283, 0.8396]]}, "structure_after_r2scan": {"lattice_angstrom": [[11.508, 0.008, -0.016], [0.008, 11.594, -0.016], [-0.016, -0.016, 11.333]], "sites_fractional": [["O", 0.0345, 0.0097, 0.3143], ["O", 0.2109, 0.5464, 0.9889], ["O", 0.874, 0.437, 0.4263], ["O", 0.9761, 0.7981, 0.2618], ["Ti", 0.454, 0.3788, 0.6101], ["O", 0.5445, 0.2382, 0.6868], ["O", 0.1771, 0.7827, 0.6774], ["Ti", 0.0362, 0.2059, 0.0842], ["Ti", 0.0849, 0.5198, 0.0714], ["Ti", 0.6905, 0.3095, 0.689], ["O", 0.8258, 0.5928, 0.235], ["Nd", 0.0712, 0.3332, 0.8189], ["Ti", 0.1382, 0.749, 0.231], ["O", 0.272, 0.3524, 0.8845], ["Ti", 0.4318, 0.9782, 0.2773], ["O", 0.8398, 0.9894, 0.1823], ["Ti", 0.4904, 0.7794, 0.4738], ["Ti", 0.5601, 0.6697, 0.9585], ["Ti", 0.2801, 0.5224, 0.837], ["Ti", 0.9589, 0.8622, 0.4195], ["O", 0.4304, 0.6698, 0.0489], ["O", 0.0938, 0.1997, 0.6654], ["O", 0.9301, 0.216, 0.2005], ["O", 0.5634, 0.7089, 0.3563], ["Ti", 0.6862, 0.5626, 0.7539], ["Ti", 0.3446, 0.2261, 0.9357], ["O", 0.2011, 0.0374, 0.5502], ["O", 0.3309, 0.3497, 0.2912], ["O", 0.7466, 0.4715, 0.0585], ["O", 0.9048, 0.0719, 0.7196], ["O", 0.2989, 0.7199, 0.2672], ["Nd", 0.7789, 0.3684, 0.2338], ["O", 0.5454, 0.2927, 0.4601], ["O", 0.1339, 0.6275, 0.5031], ["O", 0.9562, 0.5877, 0.0186], ["O", 0.585, 0.0096, 0.7297], ["Ti", 0.0634, 0.0362, 0.6622], ["Ti", 0.9523, 0.8985, 0.1297], ["O", 0.3371, 0.674, 0.8278], ["O", 0.422, 0.1303, 0.3517], ["O", 0.2007, 0.1695, 0.3783], ["O", 0.4893, 0.8571, 0.1935], ["O", 0.7934, 0.263, 0.5869], ["O", 0.8325, 0.9613, 0.406], ["O", 0.05, 0.3659, 0.0393], ["Ti", 0.1623, 0.9949, 0.9519], ["O", 0.9593, 0.7594, 0.8056], ["O", 0.7025, 0.2587, 0.0619], ["O", 0.3604, 0.6924, 0.5124], ["O", 0.6466, 0.4719, 0.3484], ["O", 0.7517, 0.6525, 0.8898], ["O", 0.9087, 0.7334, 0.4858], ["Ti", 0.3036, 0.2086, 0.2467], ["Ti", 0.2164, 0.7526, 0.527], ["O", 0.1188, 0.3668, 0.4861], ["O", 0.5663, 0.5088, 0.9193], ["Ti", 0.1848, 0.2341, 0.5291], ["O", 0.9537, 0.2003, 0.9266], ["O", 0.8525, 0.7929, 0.0511], ["O", 0.5625, 0.2949, 0.2322], ["O", 0.6085, 0.818, 0.5689], ["Nd", 0.7589, 0.9886, 0.5931], ["Ti", 0.5054, 0.4116, 0.3397], ["O", 0.9587, 0.1848, 0.4492], ["Nd", 0.9942, 0.6226, 0.6595], ["O", 0.7489, 0.1867, 0.3362], ["O", 0.199, 0.1465, 0.9442], ["O", 0.4109, 0.8722, 0.7013], ["O", 0.3311, 0.2562, 0.583], ["O", 0.1157, 0.5869, 0.2208], ["O", 0.2758, 0.997, 0.2459], ["O", 0.3958, 0.1279, 0.8177], ["O", 0.4169, 0.9158, 0.429], ["O", 0.7466, 0.4104, 0.8176], ["Ti", 0.5771, 0.833, 0.748], ["Ti", 0.9363, 0.3386, 0.5253], ["Ti", 0.5894, 0.1696, 0.3726], ["Ti", 0.8476, 0.104, 0.8637], ["O", 0.5745, 0.064, 0.2142], ["O", 0.7174, 0.1905, 0.8178], ["Nd", 0.2521, 0.5168, 0.3747], ["Ti", 0.2928, 0.8148, 0.792], ["O", 0.1684, 0.2131, 0.1637], ["Nd", 0.7496, 0.6179, 0.4296], ["O", 0.1477, 0.8405, 0.401], ["Ti", 0.8313, 0.7974, 0.8694], ["O", 0.5185, 0.2753, 0.9431], ["O", 0.3828, 0.4574, 0.7205], ["O", 0.3895, 0.188, 0.0981], ["Nd", 0.4251, 0.0699, 0.5951], ["Ti", 0.6603, 0.3859, 0.9544], ["O", 0.2841, 0.8985, 0.9306], ["Ti", 0.5625, 0.1896, 0.0976], ["O", 0.5761, 0.8301, 0.9131], ["O", 0.6111, 0.447, 0.6453], ["O", 0.9611, 0.4162, 0.6645], ["O", 0.993, 0.9337, 0.5663], ["O", 0.4182, 0.4644, 0.4787], ["O", 0.5663, 0.6722, 0.7593], ["O", 0.1115, 0.9756, 0.8007], ["Ti", 0.1764, 0.0104, 0.3764], ["O", 0.6019, 0.0653, 0.4898], ["O", 0.7854, 0.6005, 0.6429], ["O", 0.1205, 0.8223, 0.0992], ["Ti", 0.4457, 0.6892, 0.2067], ["Ti", 0.8893, 0.1091, 0.3279], ["Nd", 0.6651, 0.9118, 0.0918], ["O", 0.7422, 0.8464, 0.7401], ["O", 0.4364, 0.5393, 0.2576], ["O", 0.0374, 0.0257, 0.0562], ["Ti", 0.809, 0.6229, 0.0841], ["O", 0.1455, 0.5201, 0.7638], ["O", 0.5842, 0.0653, 0.9823], ["O", 0.8163, 0.9662, 0.9277], ["O", 0.6473, 0.6936, 0.094], ["Ti", 0.5595, 0.1279, 0.835]]}, "run_times": ["r²SCAN and HSE06 on the channel's crystal in our DFT code (4 atoms): 11 s on 16 vCPUs (Intel Xeon).", "melt and quench of the insulator on the channel with PET-MAD, 10 runs (293 atoms): 988 to 1,853 s each on 16 vCPUs (AMD EPYC, Intel Xeon).", "r²SCAN relaxation of the stack in our DFT code, 10 runs (383 atoms): 652 to 1,441 s each on 16 vCPUs (AMD EPYC, Intel Xeon).", "melt, quench and vibrations of the glass with PET-MAD, on its energy's gradient, 6 runs (116 atoms): 3,270 to 3,485 s each on 4 vCPUs (AMD EPYC).", "r²SCAN relaxation of the glass in our DFT code, 6 runs (116 atoms): 175 to 533 s each on 16 vCPUs (AMD EPYC).", "levels of the glass in our DFT code, once with HSE06 and twice with dielectric-dependent PBE0, 6 runs (116 atoms): 353 to 684 s each on 16 vCPUs (AMD EPYC, Intel Xeon)."]}